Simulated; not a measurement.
{"material": "amorphous Ti₈₉Ta₁₁ oxide", "nominal_atomic_percent": {"O": 67.27, "Ta": 3.6, "Ti": 29.13}, "how_its_cells_were_made": "The learned potential PET-MAD-S 1.6 cooled 6 melts of about 100 atoms (starting temperature 2800 to 3400 K) at 62 to 74 K/ps, with its pressure corrected to DFT's, to 45% of their starting temperature, and then to 300 K in a few ps. VASP, in r²SCAN+rVV10 without spin, then relaxed each glass's atoms and volume at 0 K. Springs kept the hot anions from pairing. So fast a quench leaves more disorder than a real glass has, and the composition may really crystallise or unmix.", "cell": "Number 2 of 6. One cell's values scatter about the glass's.", "atoms_in_the_cell": {"O": 68, "Ta": 4, "Ti": 29}, "structure": {"method": "A learned potential's quench, last relaxed in r²SCAN+rVV10 by our DFT code.", "cubic_cell_side_angstrom": 10.488, "positions_angstrom": {"O": [[2.0, 0.26, 5.8], [2.87, 4.43, 8.39], [5.27, 6.5, 1.72], [4.41, 4.39, 3.19], [2.5, 1.89, 2.94], [3.94, 3.73, 6.07], [6.21, 1.39, 10.02], [0.8, 9.1, 3.97], [0.53, 3.38, 9.64], [6.91, 3.57, 6.31], [5.57, 9.08, 9.17], [7.37, 4.82, 0.7], [6.22, 5.79, 4.32], [1.97, 9.86, 2.11], [2.88, 5.68, 0.38], [0.86, 0.99, 0.46], [9.95, 4.99, 1.0], [1.32, 6.95, 2.07], [5.22, 3.86, 0.82], [5.72, 9.3, 1.45], [6.88, 0.87, 7.33], [8.5, 6.39, 9.11], [3.79, 0.71, 0.54], [4.1, 6.25, 6.55], [5.41, 3.57, 8.67], [7.47, 8.15, 3.3], [9.34, 7.72, 1.44], [9.53, 2.56, 6.52], [2.32, 5.53, 4.49], [6.32, 9.51, 5.25], [5.46, 1.75, 5.05], [7.18, 7.61, 0.48], [4.23, 1.28, 7.6], [8.03, 1.06, 4.75], [1.54, 2.09, 7.45], [7.22, 0.55, 2.27], [7.23, 3.37, 3.05], [0.77, 6.12, 9.59], [8.43, 5.75, 6.28], [1.6, 7.66, 6.08], [8.21, 2.53, 0.63], [5.07, 1.84, 2.45], [9.95, 2.32, 2.13], [8.07, 5.73, 2.67], [2.63, 7.51, 8.55], [3.49, 8.51, 0.31], [0.93, 8.73, 0.23], [4.91, 6.39, 9.45], [2.89, 3.27, 0.24], [9.9, 10.22, 6.15], [6.32, 7.3, 7.25], [3.84, 10.17, 4.04], [8.01, 9.23, 7.9], [4.0, 9.06, 6.81], [9.59, 1.12, 9.21], [8.46, 8.22, 5.63], [8.03, 3.7, 8.73], [1.35, 3.02, 5.18], [0.81, 5.04, 6.9], [10.1, 4.29, 3.57], [10.06, 6.85, 4.28], [1.72, 4.19, 2.23], [0.36, 1.1, 4.07], [4.21, 7.42, 4.15], [2.03, 0.01, 8.9], [10.14, 7.69, 7.48], [8.02, 10.11, 0.01], [9.54, 10.03, 2.02]], "Ta": [[8.18, 7.27, 7.5], [7.87, 10.23, 6.07], [5.31, 2.6, 6.69], [9.35, 0.96, 0.7]], "Ti": [[0.79, 1.67, 9.18], [6.79, 3.31, 10.01], [4.06, 4.53, 9.72], [8.59, 6.33, 0.46], [0.91, 5.74, 3.42], [0.03, 8.32, 5.49], [5.54, 0.64, 1.13], [8.49, 3.96, 7.01], [6.85, 10.29, 8.98], [7.77, 9.02, 1.74], [4.58, 7.37, 7.86], [2.06, 7.28, 10.35], [3.64, 3.14, 1.99], [2.4, 10.12, 0.31], [2.08, 0.15, 3.77], [1.26, 4.58, 0.28], [1.17, 6.69, 7.63], [0.34, 1.42, 5.91], [0.83, 2.82, 3.37], [0.43, 8.6, 2.11], [8.82, 3.87, 2.04], [2.11, 3.78, 6.76], [7.91, 6.68, 4.27], [6.1, 5.05, 2.37], [6.69, 1.73, 3.63], [4.19, 5.73, 4.74], [4.62, 8.95, 5.02], [5.28, 7.75, 0.41], [2.98, 0.06, 7.33]]}}, "density": {"method": "The volume that VASP's r²SCAN+rVV10 gave after the learned potential's quench.", "known_error": "It was 4% from the measured density (root mean square) in 45 oxide glasses and dense films.", "g_per_cm3": 4.61}, "thermal_conductivity": {"method": "Calculated by the harmonic theory of Allen and Feldman, in r²SCAN+rVV10 without spin, by our plane-wave PAW DFT code. That relaxed the cell's atoms again at its volume, to 0.003 eV/Å, and found its force constants by perturbation theory, at 500 eV and Γ. They were interpolated to 4×4×4 wavevectors, with the long-ranged forces of the Born charges. A mode's diffusivity sums its couplings to the others by the heat flux, and we gave that sum's delta function a Gaussian's standard deviation of 1.2 meV, which is four spacings of the lower half of the modes. The modes have Bose–Einstein statistics, and the structure is frozen at every temperature. Anharmonicity, the long free paths of sound waves, any electrons' heat and a film's interfaces are left out.", "known_error": "It usually reads low, and it failed its check on films. For about 55 bulk oxide glasses at room temperature, it gave a median 0.8 of the measured value, and 0.65 to 1.1 for eight in ten. About a quarter of those were measured as diffusivities, which we multiplied by our own heat capacities. For 19 oxide and nitride films the median was 0.8 too, but that range was 0.5 to 1.6, and it predicted the changes between one laboratory's films no better than assuming none. In–Zn and In–Ga–Zn oxides read 0.45 to 0.75, and no oxide of Hf or Zr could be checked. Other temperatures are nearly unchecked, and the cold values can be much lower still, as Si₃N₄'s was at 100 K.", "at_300_k_w_per_m_k": 1.1, "along_x_y_and_z_at_300_k_w_per_m_k": [1.07, 1.13, 1.09], "by_temperature_w_per_m_k": {"100 K": 0.466, "150 K": 0.7, "200 K": 0.876, "250 K": 1.0, "300 K": 1.1, "400 K": 1.21, "500 K": 1.28, "600 K": 1.32}}, "dielectric_response": {"method": "Perturbation theory in r²SCAN+rVV10 by our DFT code, on a shifted 2×2×2 mesh, with the ions' part from the harmonic modes at Γ. One soft mode can dominate that part in a cell.", "known_error": "These weren't themselves checked against measurements. In 356 oxide cells both constants were a median 2% above those of a method in VASP, whose static constant erred by about 25% against measured oxides. That one was 1.6 to 1.8 times too high for five of nine films with much La or Zr, and only 0.4 to 0.6 of the four highest measured constants, those of Nb₂O₅, SrTa₂O₆, LaLuO₃ and a bismuth borate.", "electronic_dielectric_constant": 5.57, "static_dielectric_constant": 28.5, "mean_born_charges_e": {"O": -2.69, "Ta": 6.71, "Ti": 5.37}}, "run_times": ["r²SCAN+rVV10 relaxation, perturbation theory with a field and Allen–Feldman sums in our DFT code (101 atoms): 506 s on 16 vCPUs (AMD EPYC)."]}